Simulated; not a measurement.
{"formula": "CdCl2·2H2O", "space_group": "C2/m", "property": "electric field gradients and quadrupole couplings", "method": {"name": "r²SCAN+rVV10", "program": "dft", "known_error": "In our tests on 74 crystals, 83 quadrupole couplings of various elements lay typically 10% from the measured ones, and within 25% four times in five, though small ones can be far off."}, "notes": ["The gradients are for atoms at rest. Vzz is the tensor's principal value of largest size. A coupling is the size of eQVzz/h, for the isotope's tabulated quadrupole moment Q (Stone, IAEA, INDC(NDS)-0833, 2021).", "Our tests had no ²H. Where water or a CH₃, NH₃ or NH₄ group turns, a measured coupling is an average, and can be far smaller.", "The remaining notes are on the crystal's structure and ground state.", "The gap in r²SCAN+rVV10 is typically 20 to 30% too narrow, by our tests."], "structure": {"cell": {"a": 7.264, "b": 9.011, "c": 3.762, "beta": 97.33}, "sites": [["Cd", "2a", 0, 0, 0], ["O", "4g", 0, 0.2523, 0], ["H", "8j", 0.0805, 0.3165, 0.159], ["Cl", "4i", 0.2526, 0, 0.5566]], "relaxed_in": "r²SCAN+rVV10", "starting_structure": "a calculated one from the Open Quantum Materials Database"}, "values": {"sites": {"Cd": {"Vzz_1e21_V_per_m2": -2.62, "asymmetry": 0.5}, "O": {"Vzz_1e21_V_per_m2": -16.2, "asymmetry": 0.6, "isotope": "17O", "quadrupole_coupling_size_MHz": 10.0, "highest_NQR_line_MHz": 2.83}, "H": {"Vzz_1e21_V_per_m2": 3.88, "asymmetry": 0.14, "isotope": "2H", "quadrupole_coupling_size_MHz": 0.268, "highest_NQR_line_MHz": 0.21}, "Cl": {"Vzz_1e21_V_per_m2": -5.25, "asymmetry": 0.6, "Vzz_axis": "along b", "isotope": "35Cl", "quadrupole_coupling_size_MHz": 10.4, "highest_NQR_line_MHz": 5.48}}}, "ground_state": {"method": "r²SCAN+rVV10", "program": "dft", "energy_above_hull_meV_per_atom": 8, "magnetic_order": "none"}, "notes_on_the_results": {"notes": ["By Löwdin's projections, Cl's p orbital along the axis of Vzz holds 1.92 electrons, and the two across it 1.87 each on average. These counts move charge from anions to cations, so they compare only between sites with like neighbours, and to about 0.03 electron. In our tests an imbalance of under 0.2 electron followed the gradient poorly."]}, "run_times": {"this_property": ["r²SCAN+rVV10 single point with electric field gradients (9 atoms, 336 k-points): 16 s on 4 vCPUs (Intel Xeon).", "r²SCAN+rVV10 single point (9 atoms, 336 k-points): 20 s on 4 vCPUs (Intel Xeon).", "Together these used 2.4 vCPU-minutes."]}}